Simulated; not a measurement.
{"title": "Selective deposition: a molecule's loss from a full layer of SiH₃(nBu) [butylsilane] on amorphous Al₂O₃ with 7.2 OH per nm², by heat", "notation": "A star marks what is bound to the surface. Where an atom or a bond is called the face's, it may be the layer's.", "scope": "Only a few sorts of loss were searched, and “the by-product” is whatever leaves the layer. The molecule's going back as it came isn't among them. A step that takes a proton of the face's was tried only for a molecule with one nearby. No other isomer of what leaves was searched.", "series": [{"series": "Selective deposition: a molecule's loss from a layer of SiH₃(nBu) [butylsilane] on each surface, by heat", "what_changes": "the surface"}, {"series": "Selective deposition: a molecule's loss from a layer of each inhibitor on amorphous Al₂O₃ with 7.2 OH per nm², by heat", "what_changes": "the inhibitor"}], "method": {"slab": "The slab was cut from a glass that the learned potential PET-MAD-S 1.6 quenched from the melt, and that r²SCAN+rVV10 relaxed to zero stress. Its lower part is held, and carries three split water molecules. That potential placed the water, and annealed the slab, and r²SCAN+rVV10 then chose among several forms. It carries a layer of SiC₄H₁₁ from SiH₃(nBu), held by Si–O bonds, in place of some of the face's H (SiH₃(nBu) + H* → SiC₄H₁₁* + H₂), with 3 in the cell, or 2.7 per nm². Learned potentials proposed that packing, and it's full by our own criterion. For each sort of loss up to three molecules were tried, from the half that the potential finds better held (or the nearest pairs, for a disulfide), and the easiest is given. A weaker one may go sooner, and the last ones later. For this record DFT relaxed all but the 52 held atoms of the slab's 156 (Al₃₆Si₃C₁₂H₄₄O₆₁), in a periodic cell of 10.36 by 10.70 Å at 90° (1.11 nm²) that is 32.5 Å high.", "dft": "Plane-wave PAW DFT, with a cutoff of 540 eV (around which the plane waves fade out), the Γ point alone, Gaussian smearing of 0.01 eV and a dipole correction. Each gas is one molecule in a box, at the same cutoff. Structures were converged on r²SCAN+rVV10's own forces, to 0.03 eV/Å unless a doubt says otherwise, by our optimiser, in which a learned potential only chooses the next point. Each energy is then a single point with a search for lower electronic states, magnetic ones included. The values in HSE06-D3(BJ), optB88-vdW, rev-vdW-DF2 and ωB97M-V are such single points on r²SCAN+rVV10's structures, and not those methods' own minima or saddles.", "search_for_reactions": "The sorts of reaction were chosen by rule, from the molecule's groups and the face's sites. Each was searched with the potential PET-MAD (PET-MAD-S 1.6, learned from r²SCAN without spin), with D3(BJ) added, from many conformers at a few sites of each kind, by climbing from half-made bonds and by driving them. DFT followed the likeliest paths of the likeliest sorts, going by their tops and by how firmly their products are held. A product is its own path's, and a lower one may lie at another site. A saddle has a negative curvature in DFT, and was followed down on both sides. No barrier was searched for between the layer and a path's own start. A lower path, or another reaction altogether, may exist.", "warnings": "The optimiser's points go through the program's interface for dynamics, which can warn of a trajectory's energy whenever the search jumps to an unrelated structure. A real change of electronic state at a given structure shows against its single point, and is then listed as a doubt.", "states": "All of these are r²SCAN+rVV10's, unless a key names another method. An atom's number is its place in the cell, and a bonded neighbour is any atom within about 1.3 times the sum of the covalent radii, which at a saddle can be a mere contact. Energies count from the surface before the step, with any arriving gas far away. An imaginary wavenumber is from DFT's curvature along a direction that the optimiser's model gave, so its size is a lower limit. A slab's gap and edges are those of the whole thin slab at its k-points, surface states and underside included, so they aren't the material's own. Where a molecule has no bound empty level, its LUMO is a state of its box. The dipole is the whole cell's, and is positive where its positive end is on top. Lists of vibrations hold the other atoms still, and so can give a smaller imaginary one. Positions are those of the molecule and the atoms that hold it, with the vacuum along +z."}, "known_errors": ["This method's transition states missed our check against measurements: r²SCAN+rVV10 put 18 of 19, mostly of small molecules on silicon and metals, lower against the gas than experiments do, and was off by 0.38 eV on average (76% of their mean size, or 3.7 decades in a rate at 250 °C), and rev-vdW-DF2 by 0.30 eV (59%). A second check judged r²SCAN+rVV10's mean errors by pass marks that we fixed beforehand. Its measurements are mostly of small molecules, and its desorptions mostly of weakly bound ones, near 200 K. The 55 free-energy barriers to desorption from metals were 22% off, mostly too high, which passes, but is no better than guessing one value for all (rev-vdW-DF2 was 30% off, mostly too low, and misses). Without Au and Ag r²SCAN+rVV10's error is 32%, which would miss. The 31 on bare oxides and graphite were 18% off, which passes (rev-vdW-DF2 was 29% off, and misses). The 20 prefactors of desorption were 1.5 decades off, mostly too high, which only just passes, but is no better than guessing one value for all. The 16 free-energy barriers to a first reaction on metals were 26% off, mostly too low, which misses (rev-vdW-DF2 was 26% off, mostly too low, and misses). The 14 free-energy barriers to a layer's decomposition on metals were 51% off, mostly too high, which misses, and is no better than guessing one value for all (rev-vdW-DF2 was 50% off, and misses). The worst was four times too high, in a perfect layer that left its fragments no free site, and 3 more layers gave no value. The 10 chances that a precursor reacts at a collision were 4.2 decades off, too high in 8, which misses, and is no better than guessing one value for all (rev-vdW-DF2 was 4.0 decades off, too high in 8, and misses). About half of those references are our estimates from the dose that saturates a face, whereas the calculation is for its best site. The 12 chances that H₂ or CH₄ reacts at a collision with a metal were 1.6 decades off, too high in 12, which passes (rev-vdW-DF2 was 1.0 decades off, too high in 10, and passes). The 43 full layers' densities were 27% off, which misses. On metals the outcome was right for 42 of 43 molecules that react on heating, and 18 of 27 that leave whole, which misses. Another 5 of its slowest cases hadn't ended. No rate was checked for a precursor of Mo, Ru or Hf, on a native oxide, or for any precursor on a layer.", "Outside the rates, energies are electronic ones, extrapolated to no smearing, with no zero-point, thermal or entropy terms and no spin–orbit coupling. They hold for this slab and coverage, and the slab's size wasn't varied for this case.", "The layer is one small, perfect patch, and its neighbours' rearranging adds noise to every energy. A molecule beside a gap, a step or an earlier loss may go much sooner. One that has made further bonds to the face or to its neighbours, which this layer leaves out, may go much later.", "These are calculated steps on ideal slabs, and no forecast of whether or where a film grows, even where the methods agree. A rule that we built on such steps called 22 of 50 published cases of selective deposition rightly (44%), where always saying “no selectivity” gets 25.", "The Al₂O₃ slab isn't in its lowest form. The values here count from the slab as it was prepared, unless they say otherwise."], "doubts": ["This is one patch of 1.1 nm² of one glass, whose sites differ from each other and from other patches'.", "Some of these results are doubtful; see the notes after them."], "reactions": [{"sort": "leaving with a proton of the face's", "equation": "C₄H₁₁OSi* + H* → C₄H₁₂OSi", "reacting_bonds": {"where_the_path's_search_began": "with the proton of an OH bonded to two Al, for the second molecule that was tried", "bonds_to_form": ["H108–O107"], "bonds_to_break": ["O85–H108"], "bonds_free_to_break_or_stay": ["O107–Al73"]}, "outcome": "One saddle was found on the path.", "reference": "Its energies count from another form of the surface, 0.07 eV below the prepared one in r²SCAN+rVV10.", "values": [{"quantity": "energy of the highest saddle, from the surface before it", "eV": {"r²SCAN+rVV10": 0.48, "HSE06-D3(BJ)": 0.49, "optB88-vdW": 0.42, "rev-vdW-DF2": 0.4, "ωB97M-V": 0.56}, "agreement": "The slab's 5 methods with dispersion agree on the sign, and span 0.16 eV, or 33% of r²SCAN+rVV10's value."}, {"quantity": "reaction energy with all the products on the surface, from the surface before it", "eV": {"r²SCAN+rVV10": 0.36, "HSE06-D3(BJ)": 0.38, "optB88-vdW": 0.28, "rev-vdW-DF2": 0.3, "ωB97M-V": 0.33}, "agreement": "The slab's 5 methods with dispersion agree on the sign, and span 0.10 eV, or 28% of r²SCAN+rVV10's value."}, {"quantity": "reaction energy with the by-product in the gas, from the surface before it", "eV": {"r²SCAN+rVV10": 1.73, "HSE06-D3(BJ)": 1.87, "optB88-vdW": 1.84, "rev-vdW-DF2": 1.54, "ωB97M-V": 1.81}, "agreement": "The slab's 5 methods with dispersion agree on the sign, and span 0.33 eV, or 19% of r²SCAN+rVV10's value."}, {"quantity": "desorption energy of the by-product, which includes the surface's relaxation afterwards, with no barrier searched for", "eV": {"r²SCAN+rVV10": 1.37, "HSE06-D3(BJ)": 1.48, "optB88-vdW": 1.56, "rev-vdW-DF2": 1.24, "ωB97M-V": 1.49}, "agreement": "The slab's 5 methods with dispersion agree on the sign, and span 0.32 eV, or 23% of r²SCAN+rVV10's value."}], "notes": ["The search met a form of the surface 0.07 eV below the one that it began from, and energies count from the lower. A state that doesn't share that form may be too high by about as much."], "states": [{"state": "the path's start", "is": "a minimum", "energy_eV": 0.0, "lengths_Å": {"H108–O107": 2.04, "O85–H108": 0.97, "O107–Al73": 1.79}}, {"state": "the saddle", "is": "a saddle", "energy_eV": 0.48, "lengths_Å": {"H108–O107": 1.15, "O85–H108": 1.29, "O107–Al73": 1.97}, "angles_deg": {"O85–H108–O107": 137, "Al73–O107–H108": 73}, "imaginary_wavenumber_per_cm": 804, "bonded_neighbours_Å": {"Al73": "O85 1.82, O57 1.85, O82 1.86, O76 1.87, O107 1.97, H108 1.97", "O85": "Al83 1.76, Al73 1.82", "O107": "H108 1.15, Si125 1.65, Al73 1.97", "H108": "O107 1.15, Al73 1.97"}, "bader_charges_e": {"Al73": 2.59, "O85": -1.61, "O107": -1.59, "H108": 0.64}, "gap_eV": {"r²SCAN+rVV10": 4.62, "HSE06-D3(BJ)": 5.49}, "dipole_e_Å": -0.13, "other_bonds_since_the_reactants": "O74–Al83 parted"}, {"state": "the path's end", "is": "a minimum", "energy_eV": 0.36, "lengths_Å": {"H108–O107": 0.97, "O85–H108": 1.98, "O107–Al73": 2.11}, "bonded_neighbours_Å": {"Al73": "O85 1.75, O57 1.85, O82 1.87, O76 1.88, O107 2.11", "O85": "Al83 1.73, Al73 1.75", "O107": "H108 0.97, Si125 1.69, Al73 2.11", "H108": "O107 0.97"}, "bader_charges_e": {"Al73": 2.59, "O85": -1.68, "O107": -1.51, "H108": 0.64}, "gap_eV": {"r²SCAN+rVV10": 4.58, "HSE06-D3(BJ)": 5.63}, "dipole_e_Å": 0.09, "other_bonds_since_the_reactants": "O74–Al83 parted"}, {"state": "the surface after the step", "is": "a minimum", "bonded_neighbours_Å": {"Al73": "O85 1.71, O57 1.79, O76 1.84, O82 1.86", "O85": "Al73 1.71, Al83 1.74"}, "bader_charges_e": {"Al73": 2.58, "O85": -1.69}, "gap_eV": {"r²SCAN+rVV10": 4.45, "HSE06-D3(BJ)": 5.36}, "band_edges_from_the_vacuum_eV": {"r²SCAN+rVV10": {"highest_filled": -6.65, "lowest_empty": -2.2}, "HSE06-D3(BJ)": {"highest_filled": -7.34, "lowest_empty": -1.97}}, "dipole_e_Å": -0.26, "other_bonds_since_the_reactants": "O74–Al83 parted"}, {"state": "the leaving gas", "is": "a molecule of SiC₄H₁₂O", "lengths_Å": {"H108–O107": 0.96}, "bonded_neighbours_Å": {"O107": "H108 0.96, Si125 1.65", "H108": "O107 0.96"}, "bader_charges_e": {"O107": -1.43, "H108": 0.59}, "homo_lumo_gap_eV": {"r²SCAN+rVV10": 6.9, "HSE06-D3(BJ)": 7.33}}], "vibrations_at_its_top": {"method": "r²SCAN+rVV10, harmonic, with imaginary wavenumbers written as negative", "moving_atoms": "C4H12AlO2Si", "zero_point_energy_less_the_reactants_eV": -0.12, "wavenumbers_per_cm": [3084, 3078, 3052, 3031, 3007, 3002, 2996, 2984, 2964, 2199, 2196, 1855, 1501, 1494, 1486, 1473, 1435, 1398, 1366, 1332, 1312, 1304, 1226, 1203, 1097, 1092, 1064, 1042, 1019, 983, 964, 921, 899, 882, 796, 763, 753, 742, 723, 623, 531, 493, 426, 415, 379, 300, 295, 272, 263, 257, 197, 154, 128, 118, 91, 73, 67, 49, 35, -774]}, "positions_Å": {"the saddle": "O57 2.74 8.53 13.03; Al73 2.82 8.32 14.87; O76 3.49 6.58 14.87; O82 1.02 8.04 15.25; Al83 5.02 10.81 14.30; O85 3.75 9.87 15.08; O107 3.13 8.53 16.80; H108 3.64 9.42 16.28; Si125 3.57 7.57 18.08; H126 3.62 8.42 19.30; H127 2.49 6.56 18.24; C128 7.51 4.13 19.61; C129 6.89 4.96 18.49; C130 5.75 5.87 18.95; C131 5.19 6.69 17.78; H132 8.30 3.48 19.22; H133 6.75 3.50 20.09; H134 7.94 4.77 20.37; H135 6.50 4.30 17.70; H136 7.67 5.57 18.02; H137 6.11 6.54 19.74; H138 4.96 5.26 19.40; H139 5.94 7.40 17.42; H140 4.99 6.00 16.95", "the surface after the step": "O57 2.76 8.55 12.90; Al73 2.85 8.35 14.68; O76 3.51 6.65 14.89; O82 1.11 8.11 15.29; Al83 4.94 10.76 14.39; O85 3.71 9.77 15.12"}}, {"sort": "loss of its tail with a proton of the face's", "equation": "C₄H₁₁Si* + H* → C₄H₁₀ + H₂Si*", "reacting_bonds": {"where_the_path's_search_began": "with the proton of an OH bonded to two Al, for the second molecule that was tried", "bonds_to_form": ["H108–C131"], "bonds_to_break": ["Si125–C131", "O85–H108"], "pairs_that_the_search_drew_together": ["Si125–O85"]}, "outcome": "One saddle was found on the path.", "values": [{"quantity": "energy of the highest saddle, from the surface before it", "eV": {"r²SCAN+rVV10": 1.78, "HSE06-D3(BJ)": 1.87, "optB88-vdW": 1.73, "rev-vdW-DF2": 1.67, "ωB97M-V": 1.93}, "agreement": "The slab's 5 methods with dispersion agree on the sign, and span 0.26 eV, or 15% of r²SCAN+rVV10's value."}, {"quantity": "reaction energy with all the products on the surface, from the surface before it", "eV": {"r²SCAN+rVV10": -0.52, "HSE06-D3(BJ)": -0.55, "optB88-vdW": -0.55, "rev-vdW-DF2": -0.53, "ωB97M-V": -0.52}, "agreement": "The slab's 5 methods with dispersion agree on the sign, and span 0.03 eV, or 6% of r²SCAN+rVV10's value."}, {"quantity": "reaction energy with the by-product in the gas, from the surface before it", "eV": {"r²SCAN+rVV10": 0.09, "HSE06-D3(BJ)": 0.15, "optB88-vdW": 0.25, "rev-vdW-DF2": 0.04, "ωB97M-V": 0.19}, "agreement": "The slab's 5 methods with dispersion agree on the sign, and span 0.21 eV, about a value near zero."}, {"quantity": "desorption energy of the by-product, which includes the surface's relaxation afterwards, with no barrier searched for", "eV": {"r²SCAN+rVV10": 0.61, "HSE06-D3(BJ)": 0.7, "optB88-vdW": 0.8, "rev-vdW-DF2": 0.58, "ωB97M-V": 0.71}, "agreement": "The slab's 5 methods with dispersion agree on the sign, and span 0.22 eV, or 36% of r²SCAN+rVV10's value."}], "states": [{"state": "the saddle", "is": "a saddle", "energy_eV": 1.78, "lengths_Å": {"H108–C131": 1.23, "Si125–C131": 2.12, "O85–H108": 1.56, "Si125–O85": 2.82}, "angles_deg": {"Si125–C131–H108": 62, "O85–H108–C131": 167}, "imaginary_wavenumber_per_cm": 293, "bonded_neighbours_Å": {"O85": "Al83 1.76, Al73 1.82", "H108": "C131 1.23, Si125 1.88", "Si125": "H126 1.48, H127 1.48, H108 1.88, O107 1.57, C131 2.12", "C131": "H139 1.09, H140 1.10, H108 1.23, C130 1.53, Si125 2.12"}, "bader_charges_e": {"O85": -1.62, "H108": 0.28, "Si125": 2.96, "C131": -0.58}, "gap_eV": {"r²SCAN+rVV10": 4.54, "HSE06-D3(BJ)": 5.44}, "dipole_e_Å": 0.04, "other_bonds_since_the_reactants": "O74–Al83 parted"}, {"state": "the path's end", "is": "a minimum", "energy_eV": -0.52, "lengths_Å": {"H108–C131": 1.1, "Si125–C131": 3.88, "O85–H108": 4.77, "Si125–O85": 1.67}, "bonded_neighbours_Å": {"O85": "Si125 1.67, Al83 1.86, Al73 2.13", "H108": "C131 1.10", "Si125": "H126 1.48, H127 1.49, O107 1.61, O85 1.67, Al73 2.64", "C131": "H139 1.09, H140 1.10, H108 1.10, C130 1.52"}, "bader_charges_e": {"O85": -1.71, "H108": -0.04, "Si125": 3.07, "C131": 0.01}, "gap_eV": {"r²SCAN+rVV10": 4.13, "HSE06-D3(BJ)": 4.98}, "dipole_e_Å": -0.39, "other_bonds_since_the_reactants": "Al73–Si125 formed"}, {"state": "the surface after the step", "is": "a minimum", "lengths_Å": {"Si125–O85": 1.67}, "bonded_neighbours_Å": {"O85": "Si125 1.67, Al83 1.86, Al73 2.13", "Si125": "H126 1.49, H127 1.49, O107 1.61, O85 1.67, Al73 2.64"}, "bader_charges_e": {"O85": -1.71, "Si125": 3.07}, "gap_eV": {"r²SCAN+rVV10": 4.18, "HSE06-D3(BJ)": 5.05}, "band_edges_from_the_vacuum_eV": {"r²SCAN+rVV10": {"highest_filled": -6.53, "lowest_empty": -2.35}, "HSE06-D3(BJ)": {"highest_filled": -7.17, "lowest_empty": -2.13}}, "dipole_e_Å": -0.39, "other_bonds_since_the_reactants": "Al73–Si125 formed"}]}], "rates": {"about": "Rates are by transition-state theory, from each named method's energies on r²SCAN+rVV10's structures, with a value for each temperature. The spread is the range of the methods' logarithms. rev-vdW-DF2 and optB88-vdW are close kin, so their agreement shows little. Gases are ideal, with their translation, rigid rotation, symmetry number and spin. Calculated vibrations are r²SCAN+rVV10's harmonic ones, of the whole molecule and of the surface's light atoms that it engages. A small imaginary one counts as real, and any under 50 cm⁻¹ is raised to that. Estimated vibrations come from a rule of ours, which turns a gas's rigid motions into soft vibrations and is fitted to calculated ones, so their prefactors are only typical ones. On 919 calculated states, most of them outside that fit, it misses the free energy's thermal part by 12% on average (about 13-fold in a rate at 280 °C), and by far more with bulky ligands, so it's shifted to match a like calculated state where there is one. Every site is taken to cover 0.2 nm², to match the calculated one, to ignore its neighbours and to trap each molecule that strikes it while it's empty. Desorption follows from that by detailed balance. “At once” marks a constant over kT/h, about 10¹³ s⁻¹, where this theory fails and no spread is given. A reaction's rate is how fast an unreacted site is converted for good, if that were its only reaction. A layer's group that leaves as a molecule counts as lost only once it's in the gas. Tunnelling, other conformers and a weakly bound molecule's free gliding are left out, so the spread isn't the whole error. These are single steps on an ideal face, and not rates of growth.", "celsius": [150, 250, 350, 450], "reactions": [{"equation": "C₄H₁₁OSi* + H* → C₄H₁₂OSi", "vibrations": "calculated", "over_its_transition_state": {"log10_prefactor_per_second_at_250_C": 13.0, "arrhenius_activation_energy_eV_at_250_C": {"r²SCAN+rVV10": 0.38, "rev-vdW-DF2": 0.3, "optB88-vdW": 0.32, "HSE06-D3(BJ)": 0.39, "ωB97M-V": 0.46}, "log10_rate_constant_per_second": {"r²SCAN+rVV10": [8.5, 9.3, 9.9, 10.3], "rev-vdW-DF2": [9.4, 10.1, 10.5, 10.9], "optB88-vdW": [9.2, 9.9, 10.4, 10.8], "HSE06-D3(BJ)": [8.3, 9.2, 9.8, 10.2], "ωB97M-V": [7.5, 8.6, 9.3, 9.8], "spread": [1.9, 1.5, 1.2, 1.1]}}, "log10_reverse_rate_constant_per_second": {"r²SCAN+rVV10": [12.3, 12.3, 12.4, 12.4], "rev-vdW-DF2": [12.5, 12.5, 12.5, 12.5], "optB88-vdW": [12.1, 12.2, 12.2, 12.3], "HSE06-D3(BJ)": [12.5, 12.5, 12.5, 12.5], "ωB97M-V": [11.0, 11.3, 11.5, 11.6], "spread": [1.5, 1.2, 1.0, 0.9]}, "desorption_of_its_by_product": {"log10_prefactor_per_second_at_250_C": 18.7, "arrhenius_activation_energy_eV_at_250_C": {"r²SCAN+rVV10": 1.26, "rev-vdW-DF2": 1.13, "optB88-vdW": 1.45, "HSE06-D3(BJ)": 1.37, "ωB97M-V": 1.38}, "log10_rate_constant_per_second": {"r²SCAN+rVV10": [3.7, 6.6, 8.6, 9.9], "rev-vdW-DF2": [5.3, 7.9, 9.6, 10.8], "optB88-vdW": [1.4, 4.7, 7.0, 8.6], "HSE06-D3(BJ)": [2.4, 5.5, 7.6, 9.1], "ωB97M-V": [2.3, 5.5, 7.6, 9.1], "spread": [3.9, 3.2, 2.6, 2.2]}}, "log10_rate_per_site_per_second_if_it_were_the_only_reaction": {"r²SCAN+rVV10": [-0.1, 3.6, 6.1, 7.9], "rev-vdW-DF2": [2.1, 5.4, 7.6, 9.2], "optB88-vdW": [-1.5, 2.5, 5.1, 7.0], "HSE06-D3(BJ)": [-1.8, 2.3, 5.0, 6.9], "ωB97M-V": [-1.2, 2.7, 5.4, 7.2], "spread": [3.9, 3.1, 2.6, 2.3]}}, {"equation": "C₄H₁₁Si* + H* → C₄H₁₀ + H₂Si*", "vibrations": "estimated", "over_its_transition_state": {"log10_prefactor_per_second_at_250_C": 13.0, "log10_rate_constant_per_second": {"r²SCAN+rVV10": [-7.1, -3.3, -0.7, 1.2], "rev-vdW-DF2": [-5.8, -2.2, 0.2, 2.0], "optB88-vdW": [-6.5, -2.8, -0.3, 1.6], "HSE06-D3(BJ)": [-8.1, -4.1, -1.4, 0.6], "ωB97M-V": [-8.8, -4.7, -1.8, 0.2], "spread": [3.0, 2.5, 2.0, 1.8]}}, "log10_rate_per_site_per_second_if_it_were_the_only_reaction": {"r²SCAN+rVV10": [-7.1, -3.3, -0.7, 1.2], "rev-vdW-DF2": [-5.8, -2.2, 0.2, 2.0], "optB88-vdW": [-6.5, -2.8, -0.3, 1.6], "HSE06-D3(BJ)": [-8.1, -4.1, -1.4, 0.6], "ωB97M-V": [-8.8, -4.7, -1.8, 0.2], "spread": [3.0, 2.5, 2.0, 1.8]}}]}, "notes_on_the_results": {"doubts": ["The layer is crowded, in that its weakest molecule gains 0.4 eV less than a lone one in r²SCAN+rVV10. Any one molecule's loss can relieve that, so a fast loss may only thin the layer."]}, "run_times": ["r²SCAN+rVV10 relaxation, with the learned potential PET-MAD choosing the steps, 4 runs (138 to 156 atoms): 46 to 241 s each on 16 vCPUs (AMD EPYC, Intel Xeon).", "r²SCAN+rVV10 single point, with a search for lower electronic states, 12 runs (138 to 156 atoms): 58 to 488 s each on 16 vCPUs (AMD EPYC, Intel Xeon).", "search for the step's paths with the learned potential PET-MAD and D3(BJ), 2 runs (156 atoms): 3,706 to 6,199 s each on 32 vCPUs (AMD EPYC).", "r²SCAN+rVV10 search for saddles and their ends in the DFT code, with the learned potential PET-MAD choosing the steps, 2 runs (156 atoms): 1,653 to 3,706 s each on 16 vCPUs (Intel Xeon).", "r²SCAN+rVV10 relaxation of a molecule in the DFT code, with the learned potential PET-MAD choosing the steps, 2 runs (14 to 18 atoms): 29 to 74 s each on 8 vCPUs (AMD EPYC, Intel Xeon).", "r²SCAN+rVV10 single point of a molecule in the DFT code, with a search for lower electronic states, 2 runs (14 to 18 atoms): 37 to 38 s each on 8 vCPUs (AMD EPYC, Intel Xeon).", "rev-vdW-DF2 single point of a molecule in the DFT code, with a search for lower electronic states, 2 runs (14 to 18 atoms): 26 to 60 s each on 8 vCPUs (AMD EPYC, Intel Xeon).", "optB88-vdW single point of a molecule in the DFT code, with a search for lower electronic states, 2 runs (14 to 18 atoms): 27 to 57 s each on 8 vCPUs (AMD EPYC, Intel Xeon).", "HSE06-D3(BJ) single point of a molecule in the DFT code, with a search for lower electronic states, 2 runs (14 to 18 atoms): 32 to 80 s each on 8 vCPUs (AMD EPYC, Intel Xeon).", "ωB97M-V single point of a molecule in the DFT code, with a search for lower electronic states, 2 runs (14 to 18 atoms): 77 to 145 s each on 8 vCPUs (AMD EPYC, Intel Xeon).", "rev-vdW-DF2 single point, with a search for lower electronic states, 2 runs (156 atoms): 29 to 105 s each on 16 vCPUs (AMD EPYC, Intel Xeon).", "optB88-vdW single point, with a search for lower electronic states, 2 runs (156 atoms): 57 to 97 s each on 16 vCPUs (AMD EPYC, Intel Xeon).", "HSE06-D3(BJ) single point, with a search for lower electronic states, 2 runs (156 atoms): 140 to 201 s each on 16 vCPUs (AMD EPYC).", "ωB97M-V single point, with a search for lower electronic states, 2 runs (156 atoms): 684 to 1,569 s each on 16 vCPUs (AMD EPYC, Intel Xeon).", "rev-vdW-DF2 single points on 3 structures in the DFT code, with a search for lower electronic states, 2 runs (156 atoms): 131 to 232 s each on 16 vCPUs (AMD EPYC, Intel Xeon).", "optB88-vdW single points on 3 structures in the DFT code, with a search for lower electronic states, 2 runs (156 atoms): 136 to 308 s each on 16 vCPUs (AMD EPYC, Intel Xeon).", "HSE06-D3(BJ) single points on 3 structures in the DFT code, with a search for lower electronic states, 2 runs (156 atoms): 693 to 712 s each on 16 vCPUs (AMD EPYC, Intel Xeon).", "ωB97M-V single points on 3 structures in the DFT code, with a search for lower electronic states, 2 runs (156 atoms): 1,749 to 2,076 s each on 16 vCPUs (AMD EPYC).", "r²SCAN+rVV10 force constants by finite differences in the DFT code, 9 runs (138 to 156 atoms): 82 to 2,311 s each on 16 vCPUs (AMD EPYC, Intel Xeon).", "r²SCAN+rVV10 force constants by finite differences in the DFT code (18 atoms): 1,792 s on 8 vCPUs (Intel Xeon)."]}